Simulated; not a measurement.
{"material": "amorphous Sb₂₇Se₇₃", "family": "selector and phase-change alloys", "design": {"base": "Se", "second": "Sb", "second_percent": 27, "third": null, "third_percent": 0, "fourth": null, "fourth_percent": 0}, "nominal_atomic_percent": {"Sb": 27.0, "Se": 73.0}, "method": "One cell of this glass. A learned potential (a NEP) made a melt of about 100 atoms at 1400 K. The DFT code then cooled it on r²SCAN+rVV10's own forces, from 1200 to 300 K at 14 K/ps under 0.3 GPa, at Γ, with large-core PAW datasets, a cutoff of 300 eV, a smearing of 0.15 eV, steps of 10 fs and a loose convergence of the electrons. It then relaxed the atoms and the volume at 0 K, with its usual datasets. One cell's values scatter about the glass's. The load was chosen to bring six trial glasses near their measured densities when a learned potential cooled them. So fast a quench leaves more disorder than a real glass has, and the composition may really crystallise or unmix. The DFT code calculated the cells in r²SCAN+rVV10 at Γ, without spin. A cell counts as relaxed if no force is over 0.15 eV/Å. A learned potential proposes how the ions follow a strain or a field, and directions in which it slides are pinned. That can leave one cell's modulus a fifth too high. The moduli are Voigt's averages, an upper bound. Neighbours are counted within 0.4 Å of the sum of their covalent radii but not across four-membered rings, and their means are over the atoms. The mean bond length averages each kind of bond's median. The formation energy is from the elements' crystals, in the same build and at the same cutoff but on their own k-meshes, with no correction. The electrons' responses are plain r²SCAN's. ε∞ and the Born charges are by perturbation theory, on a shifted 2×2×2 mesh. The spectrum is the DFT code's, of independent electrons on a 2×2×2 mesh, with the empty bands raised by HSE06's shift. Tauc's line is fitted where α is 100,000 to 400,000 per cm. The index is at 1550 nm, from that spectrum alone. The index leaves out the defects' absorption, below the Tauc gap or under 0.25 eV in r²SCAN. From that cut up to the foot of the range of Tauc's fit, or to 0.2 eV above the cut if that is higher, ε₂ is capped by a curve of Tauc's form, (1 − cut/E)², which is scaled to meet the spectrum there, so that ε₂ falls to zero with no step. That shape is a choice. The cut, and the share of ε₂ that the cap keeps, are the whole glass's. A nearly gapless cell's index can be a fifth from the others'. In plain r²SCAN this cell's gap is 1.12 eV at Γ, but 0.99 eV on the spectrum's mesh, so a gap at Γ overstates its band gap.", "check_against_measurements": "None of these values has been checked against measurements.", "atoms_in_the_cell": {"Sb": 26, "Se": 71}, "density_g_per_cm3": 4.857, "youngs_modulus_gpa": null, "mean_coordination": 2.268, "mean_bond_length_angstrom": 2.546, "formation_energy_ev_per_atom": -0.097, "static_dielectric_constant": 13.874, "refractive_index": 2.935, "tauc_gap_ev": 1.558, "bulk_modulus_gpa": null, "shear_modulus_gpa": null, "electronic_dielectric_constant": 8.786, "hse06_gap_between_levels_at_gamma_ev": 1.556, "failures": [], "structure_relaxed_by_dft": {"cubic_cell_side_angstrom": 14.421, "positions_angstrom": {"Sb": [[7.062, 7.989, 12.527], [4.542, 4.741, 1.706], [13.3, 1.681, 5.011], [0.084, 11.73, 12.77], [5.395, 5.867, 5.382], [3.872, 8.511, 8.086], [8.513, 4.829, 0.919], [5.839, 13.386, 4.844], [11.067, 6.057, 12.352], [8.431, 5.556, 9.806], [3.138, 11.078, 2.862], [13.662, 11.727, 2.832], [9.754, 11.869, 4.989], [1.727, 7.39, 2.618], [7.638, 9.521, 7.697], [0.396, 8.147, 8.964], [4.993, 13.818, 8.322], [5.725, 1.828, 12.719], [13.429, 5.79, 5.545], [9.393, 6.516, 4.514], [2.646, 1.057, 3.758], [2.253, 3.88, 6.84], [6.641, 1.419, 2.087], [1.907, 2.926, 13.516], [12.758, 0.014, 10.795], [12.769, 1.161, 0.666]], "Se": [[7.83, 10.139, 5.142], [11.218, 2.019, 8.286], [1.499, 6.332, 6.177], [14.043, 4.992, 10.232], [13.854, 8.489, 14.339], [3.076, 3.905, 11.174], [2.349, 3.649, 4.235], [9.376, 4.173, 11.809], [5.683, 13.407, 2.232], [4.91, 13.843, 12.153], [5.41, 10.543, 8.613], [13.827, 4.833, 3.162], [9.561, 0.766, 9.394], [4.525, 5.034, 7.659], [9.015, 11.836, 12.279], [10.814, 13.007, 13.24], [1.458, 9.541, 4.097], [4.875, 8.407, 5.683], [12.244, 13.954, 2.624], [6.221, 5.007, 14.102], [6.686, 9.702, 1.325], [4.877, 1.371, 5.13], [13.269, 3.312, 11.715], [0.16, 1.279, 9.372], [3.115, 9.594, 11.556], [6.476, 13.458, 10.461], [1.572, 5.692, 11.355], [2.437, 5.18, 0.294], [7.538, 6.452, 2.712], [0.775, 9.096, 11.424], [5.367, 6.802, 10.957], [12.409, 9.117, 9.243], [12.705, 4.502, 13.703], [2.711, 12.983, 9.263], [9.045, 9.74, 1.634], [12.761, 8.352, 1.997], [13.42, 11.989, 5.463], [11.865, 0.273, 6.727], [3.918, 1.635, 0.188], [11.166, 7.747, 7.762], [8.473, 2.883, 4.855], [13.786, 12.097, 10.332], [9.638, 11.874, 2.351], [10.111, 11.215, 10.231], [7.799, 5.861, 6.456], [12.075, 6.081, 2.144], [4.556, 1.866, 9.008], [1.011, 0.358, 5.685], [10.797, 5.571, 8.594], [8.92, 7.968, 10.658], [10.367, 4.11, 4.086], [14.207, 0.041, 13.046], [6.203, 10.385, 11.92], [1.413, 12.829, 1.953], [8.851, 11.776, 8.348], [2.13, 0.556, 10.42], [12.213, 11.19, 13.908], [11.794, 10.255, 5.355], [1.748, 8.79, 0.416], [0.489, 2.051, 1.599], [1.718, 9.994, 7.76], [9.741, 6.948, 14.4], [3.81, 7.567, 12.586], [4.312, 7.302, 2.382], [13.562, 3.591, 6.879], [7.781, 1.137, 14.191], [8.746, 0.927, 3.574], [7.931, 0.726, 7.696], [6.598, 2.652, 7.926], [6.183, 11.332, 14.166], [3.597, 12.121, 5.204]]}}, "notes_on_the_results": {"why_null": "Values of youngs_modulus_gpa, bulk_modulus_gpa and shear_modulus_gpa that aren't known to be sound are left out."}, "run_times": ["melt and quench on a learned NEP in LAMMPS, and an anneal on PET-MAD-S 1.6, of which only 4 hot melts are used here, 6 runs (97 to 103 atoms): 683 to 880 s each on 4 vCPUs (Intel Xeon).", "r²SCAN+rVV10 dynamics in the DFT code, for one of a quench's four stages, 16 runs (97 to 103 atoms): 2,332 to 11,401 s each on 16 vCPUs (AMD EPYC, Intel Xeon).", "r²SCAN+rVV10 relaxation, 4 runs (97 to 103 atoms): 112 to 478 s each on 8 vCPUs (AMD EPYC, Intel Xeon).", "r²SCAN+rVV10 elastic constants in the DFT code, with the ions' moves proposed by the learned potential PET-MAD-S 1.6, 4 runs (97 to 103 atoms): 311 to 478 s each on 16 vCPUs (Intel Xeon).", "r²SCAN optical spectrum and HSE06 levels in the DFT code, 4 runs (97 to 103 atoms): 157 to 425 s each on 16 vCPUs (AMD EPYC, Intel Xeon).", "r²SCAN response to a field in the DFT code, 4 runs (97 to 103 atoms): 343 to 728 s each on 16 vCPUs (AMD EPYC, Intel Xeon).", "r²SCAN+rVV10 force constants in the DFT code, along moves proposed by the learned potential PET-MAD-S 1.6, 4 runs (97 to 103 atoms): 193 to 362 s each on 16 vCPUs (AMD EPYC, Intel Xeon)."]}